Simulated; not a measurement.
{"formula": "Ba5Bi2O10", "space_group": "Cc", "property": "point defect", "of": {"defect": "Sn on Bi's site", "site": ["Bi", "4a", 0.0241, 0.3473, 0.7042]}, "method": {"name": "r²SCAN supercell at one k-point, searched from several starting structures in PBEsol, corrected for its size, and set against HSE06's band edges", "program": "VASP 6.6.1, with our DFT code for the band edges and the permittivity, and pydefect 0.10.1 for the correction", "known_error": "Twenty-four acceptors' levels were 0.26 eV from measured ones on average, and mostly too deep; formation energies were 0.5 eV off for Schottky and Frenkel pairs, nearly all in halides, and a like calculation of neutral oxygen vacancies was 0.8 eV off."}, "notes": ["Charges from +1 to −1 were calculated, in a supercell of 102 atoms whose images lie 10.8 Å apart. There, at one mean-value k-point, away from Γ, VASP relaxed eleven defect structures with PBEsol, and then, with r²SCAN, the best at each charge that the defect held. A relaxation stops, often at its first step in the second functional, once it is predicted to gain under 4 meV more in the first or 8 meV in the second, and that gain is counted. One that runs out of steps may have up to 50 meV left. The size correction (after Kumagai and Oba) uses a static permittivity of 18 to 23 by axis. Of two sites it is on the one that is lowest at a charge of −1, by 0.02 eV in PBEsol. Its other charges were started only there, and on another site its levels may differ.", "Only the nearest neighbours are listed, so longer bonds may be left out. In such a compound of Bi, HSE06's gap may be too wide as well as too narrow, and the levels' depths err with it. The edges' error also passes into the formation energies of charged states, and of those with a shallow or localised carrier.", "The remaining notes are on the crystal's structure and ground state.", "The gap in r²SCAN is typically 20 to 30% too narrow, by our tests."], "caution": "Some of these results are doubtful; see the notes after them.", "values": {"host_band_gap_eV": 2.79, "stable_charges": [-1], "further_charges_may_be_stable": true, "transition_levels": [], "formation_energy_with_fermi_level_at_valence_band_top_eV": {"-1": 2.19}, "formation_energy_with_fermi_level_in_mid_gap_eV": 0.8, "growth_for_these_energies": {"chemical_potentials_from_elements_at_0_K_eV": {"Sn": -5.19, "Bi": -2.54}, "in_equilibrium_with": ["solid Ba₄Bi₂O₉ (structure by analogy)", "solid Ba₂BiO₄ (structure by analogy)", "solid Ba₂SnO₄ from the Materials Project"]}}, "structure": {"cell": {"a": 6.254, "b": 10.869, "c": 18.474, "beta": 88.55}, "sites": [["Ba", "4a", 0, 0.0088, 0], ["Ba", "4a", 0.0223, 0.0145, 0.7442], ["Ba", "4a", 0.0226, 0.3175, 0.8951], ["Ba", "4a", 0.0475, 0.3409, 0.3507], ["Ba", "4a", 0.505, 0.1685, 0.6235], ["Bi", "4a", 0.0241, 0.3473, 0.7042], ["Bi", "4a", 0.4951, 0.1716, 0.0416], ["O", "4a", 0.0899, 0.4811, 0.2439], ["O", "4a", 0.182, 0.2136, 0.4779], ["O", "4a", 0.2532, 0.3829, 0.6112], ["O", "4a", 0.2119, 0.2353, 0.0032], ["O", "4a", 0.2562, 0.2541, 0.7586], ["O", "4a", 0.2699, 0.1843, 0.2745], ["O", "4a", 0.3157, 0.067, 0.1256], ["O", "4a", 0.4463, 0.4184, 0.3729], ["O", "4a", 0.5182, 0.0174, 0.9781], ["O", "4a", 0.4655, 0.3077, 0.132]], "relaxed_in": "r²SCAN", "starting_structure": "a guess, made by putting other elements into another crystal's structure, and relaxing or resizing it with learned potentials"}, "ground_state": {"method": "r²SCAN", "program": "our DFT code", "energy_above_hull_meV_per_atom": 5, "magnetic_order": "none"}, "notes_on_the_results": {"notes": ["Aligned by the mean electrostatic potential, HSE06's valence-band top lies 0.71 eV below r²SCAN's, and its conduction-band bottom 0.28 eV above r²SCAN's, whose gap is 1.80 eV with the supercell's settings. These values leave out spin–orbit coupling, which widens the ground state's gap by 0.02 eV. Unless it is said below, a deep level stays put while those edges move, so its depth changes by that edge's shift.", "It isn't known whether the defect can turn positive.", "At a charge of −1, it has 6 O at 2.01 to 2.22 Å, where Bi had 6 O at 2.05 to 2.24 Å. At a charge of 0 the defect has the localised hole. 83% of its orbital is on one O. The O's 4 bonds to Ba, of 2.52 to 2.71 Å, lengthen by between 0.10 and 0.18 Å.", "At a charge of +1 it or the atoms near it can rearrange, but the best such structure that was found misses being stable by 0.03 eV where it comes nearest: it has 6 O at 1.94 to 2.22 Å, where Bi had 6 O at 2.05 to 2.24 Å, and one O atom has moved 1.6 Å off its site, and two O have formed a bond of 1.54 Å.", "By these energies the crystal can't form from O₂ at 1000 K and 1 bar (−1.10 eV for O), so, of the growths that its competing phases allow, the one that needs the least of that gas is taken, whether or not it is the best. These energies put the crystal 5 meV per atom above its competing phases of other formulas, which is within the functional's error, so it is taken as level with them, which narrows the chemical potentials' range or fixes them.", "The following capture's numbers are only for information, and aren't settled, since the energy of one of its two charges isn't. At a charge of 0 the defect can capture an electron from the conduction-band bottom, which frees 1.89 eV. The atoms then move, by 4.7 amu^½ Å in mass-weighted distance, and give 0.67 eV to phonons, so the emission peaks at 1.22 eV. Of that relaxation, 0.19 eV is the correction for the cell's size, mostly for the ions' polarisation beyond it. The motion and its forces are only those within the cell. By the forces that set off that motion, the phonons' mean energy is 31 meV, and so the Huang–Rhys factor is 22. That makes the band 0.34 eV wide at half its height in the cold, and 0.46 eV at 300 K. The two states' parabolas cross 0.55 eV up, which is the classical barrier to capture without light. Any error in HSE06's gap passes into these energies.", "A hole traps itself beside it by 0.90 eV, and in the perfect crystal by 0.76 eV, so the defect hardly binds it, and the energy and levels at a charge of 0 aren't counted.", "These numbers aren't settled, and are only for information. With the Fermi level at the valence-band top, the formation energy came out at 1.32 eV at a charge of +1 and 1.29 eV at 0. A localised carrier's energy is from an orbital of the distorted cell without it, and moves with its band edge from r²SCAN to HSE06. Counted from the valence-band top, the runs put the level (0/−1) at 0.90 eV.", "With the Fermi level less than 0.60 eV below the conduction-band bottom its energy is below zero, so it would form until it had pushed the Fermi level back.", "The remaining notes are on the crystal's structure and ground state.", "The crystal's relaxation moved far from the starting structure."]}, "run_times": {"this_property": ["Our DFT code, r²SCAN single point (34 atoms, 16 k-points): 43 s on 4 vCPUs (Intel Xeon).", "Our DFT code, HSE06 single point with band energies (34 atoms, 16 k-points, bands at 1 k-point): 4.3 min on 32 vCPUs (Intel Xeon).", "Our DFT code, r²SCAN single point with band energies (34 atoms, 30 k-points, bands at 4 k-points): 26 s on 16 vCPUs (Intel Xeon).", "Our DFT code, r²SCAN DFPT Γ-point phonons, permittivity and Born charges with their ground state (34 atoms, 30 k-points, further k-points of its own for the field's response): 3.1 min on 16 vCPUs (AMD EPYC).", "pydefect, finite-size charge corrections, 17 runs: 2 to 5 s each on 4 vCPUs, summing to 47 s.", "Its runs, timed or not, include those on the perfect crystal, and any on an element, but not those behind its hull of competing phases."]}}